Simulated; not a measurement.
{"property": "core-level binding energies and their shifts (XPS)", "surface": "bare monoclinic HfO₂(001)", "species": "HNMe2 (dimethylamine), adsorbed whole. Its N is bonded to 1 Hf of the surface.", "structure_from": "r²SCAN+rVV10 in our DFT code relaxed it, after a search with a learned potential. It's the lowest structure found in which the adsorbate stays whole, and its reactions, which may lead lower, weren't searched for. In that functional it lies at -1.74 eV from the clean slab and the free adsorbate.", "series": ["Core levels after adsorption of HNMe2 on bare HfO₂, changing its form and face", "Core levels after adsorption of HNMe2 on monoclinic HfO₂(001), changing how the surface is ended"], "slab": "The slab was cut from the bulk crystal, with 4 trilayers, of which the lowest is held. Its back is bare and relaxed. Here its cell has 64 O, 32 Hf, 2 C, N and 7 H in all, on 1.06 nm², which makes 0.95 of the added species per nm². The clean face is metastable, as a rearranged form of a slab of 96 atoms lies about 0.4 eV lower in r²SCAN+rVV10.", "definition": "A binding energy is the energy that takes one electron out of that atom's core shell, with the other electrons relaxed and the nuclei held, as in the main line of an X-ray photoelectron spectrum (XPS). It counts from the clean face's vacuum level, with the substrate's own lines held where they are on the clean face, as spectra are aligned in practice. A measured spectrum counts from the sample's Fermi level, and so lies several eV lower, so it's the distances between the lines here, the substrate's included, that compare with one. A shift is this line less the other, so that a positive one is a higher binding energy. Its initial-state part is the change in the depth of the shell's Kohn–Sham level without a hole, and its final-state part is the rest, which is negative where the hole is better screened. Satellites, multiplets and vibrations are left out.", "method": "Plane-wave PAW DFT in VASP 6.6.1, in r²SCAN, HSE06 and PBEsol, all on that one structure, with a cutoff of 450 eV, real-space projectors, Gaussian smearing of 0.05 eV, the Γ point, and the Coulomb kernel cut off across the vacuum. The PAW files are O, Hf_sv_GW, C, N_GW and H. Each energy is the difference of two self-consistent total energies, with and without the hole (ΔSCF). The hole is spherical and has no spin, and the rest of the core is frozen. The runs have no spin. The electron leaves the slab. Our own classical correction turns the thin slab, with a hole in every cell, into a thick solid with one hole. It treats the hole as a charge in a layered dielectric (after Komsa and Pasquarello, Phys. Rev. Lett. 110, 095505, 2013), whose permittivity is the slab's own answer to a field in r²SCAN. With a hole the bands' fillings are held, with few or no empty bands, so VASP's warnings of too few bands and of their order are expected. The energy is minimised until a step gains under 3 meV, or for at most 16 steps (twice, if those still gain over 30), in PBEsol from the ground state's orbitals, and then in each other functional from the last one's. That aims at the state which grows out of the ground state, though where the hole pulls an empty level down, electrons can drift into it. Charges are Bader's, from critic2, and count the hole's own. They're only a rough guide to a shift, since a hole makes its atom's basin swell, and the border between two atoms of one element moves easily. So a species' gain of Bader electrons overstates what the hole draws from the slab, most of all where its atom is bonded to the surface. A bond here is a distance within about 0.4 Å of the sum of two covalent radii.", "scale": "The calculation gives only differences, so each functional is made to match one measured line of each element, which no shift depends on: N 1s at 405.52 eV in NH3 gas (as given by Jana and Herbert, 2023); C 1s at 290.84 eV in CH4 gas (as given by Wang and Chong, 2025); Hf 4f7/2 at 14.2 eV from the Fermi level in hafnium (as given by the X-Ray Data Booklet), with HSE06 made to match r²SCAN on HfCl4 gas instead; O 1s at 539.9 eV in H2O gas (as given by Ozaki et al., 2016). ", "known_errors": "Our lab check was on OH, water and small molecules on oxides, half of them on TiO₂. r²SCAN missed 14 measured shifts between two lines of one element in one sample by 0.30 eV on average, or 11% of their mean size (HSE06 by 0.31 eV and PBEsol by 0.29 eV), and by 1.1 at most, and had the right sign in 14 of the 14 of 0.2 eV or more. It missed 4 distances between lines of unlike elements by 0.34 eV on average, or 0.16% (HSE06 by 0.26 eV and PBEsol by 0.53 eV), and by 0.5 at most. That met our own marks. It had no case like this one, with such a species on this sort of substrate, so these values' errors may be larger. A transition metal's own line in a compound is less sure: r²SCAN missed 6 measured shifts of Ti, Cr, Fe and Co between gases by 0.45 eV on average, or 18% (HSE06 by 0.30 eV). The scale of Hf is set in a metallic crystal, and carries over to other materials less well. On such scales r²SCAN's binding energies of gases were off from measurements by -0.1 to +0.1 eV for Sn, -1.2 to -0.3 eV for Ti, -1.1 to -0.3 eV for Cr, +0.3 to +0.4 eV for Fe and +0.2 to +0.9 eV for Co (at most 0.3%), and no other element was tested. A distance between such a line and another element's has that error too, and shifts between like compounds should be surer. On the molecules by which we chose the PAW files, r²SCAN's shifts differed on average from those of all-electron PySCF, whose whole core relaxes, by 0.04 eV for N (1%; 8 molecules; 0.02 eV in the final-state part alone), 0.05 eV for C (1%; 10 molecules; 0.03 eV in the final-state part alone), 0.04 eV for Hf (2%; 3 molecules; 0.25 eV in the final-state part alone) and 0.03 eV for O (2%; 8 molecules; 0.05 eV in the final-state part alone). In tests on a few insulators and semiconductors, a line moved by 0.03 eV on average and 0.16 at most with the holes twice as far apart, at the same coverage (21 holes, in PBEsol); by 0.03 eV on average and 0.10 at most with a thicker slab (9 holes, in PBEsol); by 0.01 eV on average and 0.08 at most with a finer k-mesh (15 holes, in PBEsol); by 0.03 eV on average and 0.13 at most with a cutoff of 600 eV and exact projectors (9 holes, in r²SCAN). Between our thin slabs of one compound, the distance of the substrate's own lines from each other varies by up to about 0.4 eV (0.7 in SrTiO₃). No shift of a surface species from a free molecule was checked against measurements, and such a one also has the error of the face's vacuum level. The lines are for this coverage, and include the field of the species in the other cells. In three PBEsol tests outside metals, a quarter of the coverage moved a line by 0.14 to 0.37 eV, or 14 to 27% of the species' change to the vacuum level. A line also depends on its structure: bonds 0.02 Å shorter moved one molecule's Hf 4f by 0.22 eV.", "substrate": {"about": "Its own lines are of a hole on one atom near the clean slab's middle, which is only 5 Å under its outermost atoms, moved by their initial-state shifts to the mean of that element's atoms there.", "binding_energy_eV": {"Hf 4f7/2": {"r²SCAN": 22.11, "HSE06": 22.1, "PBEsol": 21.76}, "O 1s": {"r²SCAN": 536.05, "HSE06": 536.04, "PBEsol": 536.18}}, "standard_deviation_of_those_atoms'_levels_in_r²SCAN_eV": {"Hf": 0.02, "O": 0.19}, "electronic_permittivity_in_the_slab's_middle_in_r²SCAN": 4.2, "change_of_the_vacuum_level_from_the_clean_face's_in_r²SCAN_eV": -0.99}, "lines": [{"line": "N 1s", "atom": "N1", "which_is": "N in HNMe2, bonded to H and 2 C, and to Hf of the surface", "atoms_like_it_with_itself": 1, "bond_lengths_ang": {"H": [1.02], "C": [1.47, 1.48], "surface Hf": [2.33]}, "height_over_the_clean_face's_outermost_heavy_atom_ang": 1.5, "binding_energy_eV": {"r²SCAN": 405.86, "HSE06": 405.96, "PBEsol": 405.91}, "shifts": [{"from": "free HNMe2's N bonded to H and 2 C", "eV": {"r²SCAN": 1.0, "HSE06": 1.08, "PBEsol": 0.95}, "initial-state_part_in_r²SCAN_eV": 2.64, "final-state_part_in_r²SCAN_eV": -1.64}], "in_r²SCAN": {"bader_charge_without_and_with_the_hole_e": [-1.21, -1.21], "species'_gain_of_bader_electrons_with_the_hole": 0.18, "correction_for_the_hole's_images_already_included_eV": 3.34}}, {"line": "C 1s", "atom": "C2", "which_is": "C in HNMe2, bonded to 3 H and N", "atoms_like_it_with_itself": 2, "bond_lengths_ang": {"H": [1.09, 1.09, 1.09], "N": [1.47]}, "height_over_the_clean_face's_outermost_heavy_atom_ang": 2.2, "binding_energy_eV": {"r²SCAN": 291.55, "HSE06": 291.59, "PBEsol": 291.47}, "shifts": [{"from": "free HNMe2's C bonded to 3 H and N", "eV": {"r²SCAN": 0.14, "HSE06": 0.18, "PBEsol": 0.06}, "initial-state_part_in_r²SCAN_eV": 1.41, "final-state_part_in_r²SCAN_eV": -1.27}], "in_r²SCAN": {"bader_charge_without_and_with_the_hole_e": [0.31, -0.78], "species'_gain_of_bader_electrons_with_the_hole": 0.13, "range_of_the_like_atoms'_initial-state_shifts_from_this_one_eV": [0.0, 0.18], "correction_for_the_hole's_images_already_included_eV": 3.45}}, {"line": "Hf 4f7/2", "atom": "Hf3", "which_is": "surface Hf bonded to 5 O, and to N of the species", "atoms_like_it_with_itself": 1, "bond_lengths_ang": {"O": [1.98, 2.03, 2.05, 2.16, 2.4], "species N": [2.33]}, "height_over_the_clean_face's_outermost_heavy_atom_ang": -0.8, "binding_energy_eV": {"r²SCAN": 22.1, "HSE06": 22.1, "PBEsol": 21.76}, "shifts": [{"from": "the substrate's own line", "eV": {"r²SCAN": -0.01, "HSE06": 0.0, "PBEsol": 0.0}, "initial-state_part_in_r²SCAN_eV": -0.12, "final-state_part_in_r²SCAN_eV": 0.11}], "in_r²SCAN": {"bader_charge_without_and_with_the_hole_e": [2.59, 2.7], "correction_for_the_hole's_images_already_included_eV": 2.96}}], "agreement_of_the_functionals": {"shifts_whose_sign_they_agree_on": 1, "shifts_whose_sign_they_disagree_on": 0, "other_shifts_within_0.1_eV_of_zero_in_one_or_more": 2, "their_mean_span": "0.09 eV, or 22% of the shifts' mean size"}, "clean_face's_top_atoms'_binding_energies_in_r²SCAN_eV": ["Hf bonded to 5 O, 0.9 Å deep: 22.14", "Hf bonded to 6 O, 1.1 Å deep: 21.97"], "structure": {"about": "In Å, with z along the outward normal. The atoms with lines are numbered, and the rest of the species and the slab's nearest atoms follow.", "cell_ang": [[10.179, 0.0, 0.0], [0.0, 10.368, 0.0], [0.0, 0.0, 24.0]], "atoms": ["N1 0.00 0.00 0.00", "C2 -1.28 -0.08 0.73", "Hf3 0.13 0.65 -2.23", "C 0.91 0.98 0.63", "H -1.88 -0.89 0.34", "H -1.10 -0.24 1.80", "H -1.81 0.86 0.58", "H 0.46 -0.91 0.01", "H 1.87 0.99 0.11", "H 1.08 0.73 1.68", "H 0.44 1.97 0.57", "O 1.34 1.96 -3.07", "O -1.13 2.05 -1.47", "O -0.67 -0.83 -3.40", "O 1.84 -0.61 -1.83", "O -1.04 1.69 -4.05", "O -3.47 -0.58 -1.74", "O 3.95 1.95 -1.45", "O -1.09 -3.19 -1.44", "Hf -2.26 -1.94 -2.58", "Hf 0.45 2.79 -4.91", "Hf -2.27 3.24 -2.60", "O 2.11 -1.23 -4.51"]}, "run_times": ["the ground state of a slab in VASP, in PBEsol and then r²SCAN and then HSE06, with its answer to a field (106 atoms): 1,684 s on 16 vCPUs (AMD EPYC).", "a core hole of a slab in VASP, in PBEsol and then r²SCAN and then HSE06, 3 runs (106 atoms): 970 to 1,265 s each on 16 vCPUs (AMD EPYC, Intel Xeon)."]}